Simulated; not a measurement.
{"formula": "Rh(Se2O5)(SeO4)", "space_group": "Cc", "property": "band gap", "method": {"name": "HSE06, without phonons or spin–orbit coupling", "program": "dft", "known_error": "In our one test on a magnet of a 4d or 5d metal HSE06's gap was about 2 eV wider than the measured one, and in 44 magnetic insulators of 3d metals it missed by 0.7 eV on average."}, "notes": ["The least direct gap is taken within one spin.", "An atomic sphere holds only a third to three quarters of a 4d or 5d ion's spin.", "Coordinates of k are in the reciprocal axes of the conventional cell.", "The remaining notes are on the crystal's structure and ground state.", "r²SCAN can choose the wrong magnetic order, or give one to a crystal that really has none."], "caution": "Some of these results are doubtful; see the notes after them.", "values": {"band_gap_eV": 1.45, "gap_type": "indirect, but nearly direct", "valence_top_at": "Γ", "conduction_bottom_at": "zone-boundary point k = (0.5, 0.5, −0.5)", "least_direct_gap_eV": 1.46, "least_direct_gap_at": "Γ", "sizes_of_the_largest_moments_within_atomic_spheres_μB": {"Rh": 0.54, "O": 0.11}}, "structure": {"cell": {"a": 13.481, "b": 6.633, "c": 9.297, "beta": 119.03}, "sites": [["Rh", "4a", 0, 0.2031, 0], ["Se", "4a", 0.1043, 0.4531, 0.7882], ["Se", "4a", 0.2592, 0.0274, 0.2963], ["Se", "4a", 0.3675, 0.3802, 0.719], ["O", "4a", 0.018, 0.2806, 0.8017], ["O", "4a", 0.0233, 0.4781, 0.0833], ["O", "4a", 0.1427, 0.3647, 0.418], ["O", "4a", 0.1655, 0.1216, 0.1097], ["O", "4a", 0.2116, 0.3357, 0.7927], ["O", "4a", 0.3373, 0.2436, 0.3575], ["O", "4a", 0.3513, 0.1085, 0.732], ["O", "4a", 0.4554, 0.4245, 0.9252], ["O", "4a", 0.4824, 0.3728, 0.6883]], "relaxed_in": "r²SCAN", "starting_structure": "a calculated one from the Alexandria database"}, "ground_state": {"method": "r²SCAN", "program": "dft", "energy_above_hull_meV_per_atom": 82, "band_gap_eV": 0.3, "magnetic_order": "ferromagnetic"}, "notes_on_the_results": {"notes": ["Both edges belong to the minority spin.", "HSE06 can hold up moments and open a false gap in a compound of a 4d or 5d metal that is really a metal, as many ruthenates and molybdates are.", "The remaining notes are on the crystal's structure and ground state.", "The ground state leaves out spin–orbit coupling, which is strong on Rh, and can change or remove the moments, and with them the order and any gap."]}, "run_times": {"this_property": ["HSE06 single point with band energies, 2 runs (26 atoms, 30 k-points, spin-polarised): 2.0 min (bands at 6 k-points) and 2.0 min (bands at 5 k-points) on 16 vCPUs (AMD EPYC)."]}}